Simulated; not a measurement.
{"subject": "A step of wet etching: the Si–Si bond of Si(SiH₃)(OH)F–SiH₃, attacked in water by HF₂⁻, with 3 further water molecules", "context": "The cluster is a free molecule that stands for one site of silicon, with no lattice to hold it. The etchant is met in buffered and dilute HF. Clusters and etchants are crossed systematically, so this needn't be a workable etch, and one step's rate isn't a film's etch rate.", "cluster_smiles": "O[Si:1](F)([SiH3])[SiH3:2]", "etchant_smiles": "[F-:3].F", "numbered_atoms": "1 is the centre, 2 leaves it, and 3 or an atom like it attacks. Protons on N, O, S and halogens are free to move, so the names are of the starting forms.", "total_charge": -1, "method": {"search": "A learned potential (OrbMol-v2), with a correction for the solvent that we fitted to DFT, searched at random for the complexes, intermediates and saddles, with protons passing directly or by way of the other molecules. It kept only paths on which the named etchant breaks the named bond, though a water may bind the centre too, and which leave the cluster's other bonds whole. So an attack by another of the molecules, on another bond or on a capping group may be faster. Most of that search ran on a quicker network that we taught to copy the potential, which then refined the lowest. All structures are closed shells, so no path by way of radicals, or of the solid's own electrons and holes, was searched.", "structures_and_vibrations": "B3LYP-D4 in PySCF, in a C-PCM continuum of water with SMD's radii (but at least 2 Å for metals), then converged the lowest candidates, followed each saddle downhill to both its ends by relaxations in short steps, and gave the vibrations, by differences of its forces. Its basis is def2-SVP on H to F, and def2-TZVP on heavier atoms without the main groups' f functions, with diffuse functions on N, chalcogens and halogens. Every structure, vibration and energy here is from DFT or beyond. ", "energies": "Final energies are single points by PySCF, in the def2-TZVPD basis with density fitting, in SMD's continuum of water at 25 °C, with SMD18's radii for Br and I and at least 2 Å for each metal. Elements past Kr have def2's scalar-relativistic core potentials, and there is no other relativity, no spin–orbit coupling and no counterpoise correction. The second continuum is C-PCM, with 1.2 times the van der Waals radii (1.32 Å for H, and at least 2.4 Å for metals) and no surface tensions. The values in a vacuum are on the same structures. There most ions with two or more negative charges don't bind their last electrons, which only the basis holds in. CCSD(T) is a composite estimate of its basis limit in a vacuum, with ωB97M-V's solvation energy added: Hartree–Fock in quadruple zeta, MP2's correlation extrapolated from triple and quadruple zeta (both by PySCF), and Psi4's DLPNO-CCSD(T) less its local MP2 in triple zeta, with its normal cut-offs, but for a tight one on pairs and looser ones on triples. The bases are jun-cc-pV(n+d)Z for H, B to F and Al to Cl, cc-pwCVnZ for the d block, and aug-cc-pwCVnZ less its highest diffuse shell for the heavier p block, with core potentials from Cu on. The d block's outer cores and the heavier p block's d shells are correlated, and other cores are frozen. On 14 small reactions of ours, the local approximation was 0.014 eV (0.6% of their mean size) from canonical CCSD(T) on average, and at most 0.04 eV (3%), and bound every complex a little too weakly.", "charges_and_bond_orders": "Charges, Wiberg's bond orders (both in intrinsic atomic orbitals) and frontier levels are ωB97M-V's in SMD. Atoms are numbered by their lines in that point's own structure, and angles are in degrees.", "free_energies": "A free energy adds to each method's energy the zero-point and thermal terms of a rigid rotor and harmonic oscillator, with Grimme's free-rotor entropy for soft modes, at 1 mol/L. Each state is the lowest arrangement that was found for it, with no symmetry number or entropy of conformers, so values are for one bond. Changes of conformer and of hydrogen bonds, the moves of protons away from an intermediate's centre or within the reactants' and products' complexes, and a metal's uptake of water are all taken to be fast.", "barriers_and_rates": "The barrier is the largest rise in free energy along the path, from the separate reactants, their complex, or any intermediate that is reached before that rise's top. B3LYP-D4, with estimated thermal terms, judges which minima off the path are so reached. But where such a minimum seemed deep enough to raise the barrier, and its way in lay within about 30 kJ/mol of that top, ωB97M-V at 25 °C settles it for all methods. Every method's barrier is along the path that is lowest by ωB97M-V, which needn't be its own lowest. Rates are Eyring's, with no tunnelling or recrossing. The continuum is that of pure water at 25 °C at every temperature, which is a rough stand-in for a hot or concentrated bath, and its own entropy is counted in the energy. Bringing molecules together costs a gas's entropy here, so a barrier from the separate reactants probably grows too fast with temperature, by roughly 15 kJ/mol in 100 K, and these rates give no reliable activation energy."}, "known_errors": "These calculations missed their check against measurements, in every method. On 31 measured rates of molecules in water, ωB97M-V's barriers are 13 kJ/mol (17%) off on average, which is over a hundredfold in rate. It orders 49 of 53 clearly different pairs of molecules' rates rightly, but its differences are about as far off as the measured ones are large. Against 19 etch rates of Si, Ge and their compounds, each taken as one site's barrier, it's 27 kJ/mol (30%) off, and orders only 16 of 21 clear pairs rightly, so it doesn't predict selectivities. Its 22 activation energies are 30 kJ/mol (51%) too low on average. No molecule tested an oxidation, fluoride's attack on Si, or any bond of Si or Ge but Si–O, and nothing tested HfO₂, ZrO₂, a low-k film or any III–V compound but AlN. For Si–Si and Si–H bonds, ωB97M-V's barriers are 4 kJ/mol (5%) off on average against five etch rates of silicon, in baths with no oxidant. In our own tests, three new searches in place of the one, with an earlier and less thorough way of following them up, moved 102 barriers by 4 kJ/mol (6%) on average, 13 of them by over 10, and by at most 26. Converging and vibrating the structures again in a triple-zeta basis on every atom moved 21 smaller cases' barriers by 1.2 kJ/mol (1.4%) on average, and by at most 4. The forces leave out the grid's response. Adding it, on a finer grid, moved 34 structures' free energies by 0.3 kJ/mol on average (0.4% of a typical barrier), and by at most 3.", "separate_reactants": {"about": "The zero of every level is the cluster alone at 1 mol/L, and the etchant together with its waters at 1 mol/L, each in the continuum. The etchant's waters are arranged as in a further search, for forms with fewer hydrogen bonds, whose softer vibrations lower the free energy. ", "cluster": {"centre": "Si2", "centre's_charge": 1.12, "centre's_neighbours": [{"atoms": "Si2–Si5", "group": "SiH₃, which leaves", "length_ang": 2.352, "bond_order": 0.94, "charge": 0.35}, {"atoms": "Si2–O1", "group": "OH", "length_ang": 1.651, "bond_order": 0.79, "charge": -0.9, "hydrogen_bonds_accepted": 0, "angle_from_the_leaving_atom": 106}, {"atoms": "Si2–F3", "group": "F", "length_ang": 1.642, "bond_order": 0.59, "charge": -0.6, "hydrogen_bonds_accepted": 0, "angle_from_the_leaving_atom": 107}, {"atoms": "Si2–Si4", "group": "SiH₃", "length_ang": 2.356, "bond_order": 0.93, "charge": 0.33, "angle_from_the_leaving_atom": 118}], "highest_filled_eV": -9.457, "lowest_empty_eV": 0.825}, "etchant_with_its_waters": {"molecules": "HF₂⁻ + 3 H₂O", "highest_filled_eV": -11.33, "imaginary_modes_counted_as_real_per_cm": ["52i"]}}, "mechanism": "associative: the centre takes a new group, and the bond breaks afterwards", "lowest_path_found": [{"point": "the reactants' complex", "molecules": "Si₃H₇OF + HF₂⁻ + 3 H₂O", "free_energy_at_25_C_kJ_per_mol": {"ωB97M-V": 28.4, "PBE0-D3(BJ)": 23.4, "r²SCAN-D4": 18.8, "LC-ωPBE-D3(BJ)": 30.8, "CCSD(T)": 32.4, "ωB97M-V in C-PCM": 26.7}, "energy_without_thermal_terms_by_ωB97M-V_kJ_per_mol": -38.9, "centre": "Si2", "centre's_charge": 1.11, "centre's_neighbours": [{"atoms": "Si2–Si5", "group": "SiH₃, which leaves", "length_ang": 2.358, "bond_order": 0.93, "charge": 0.33}, {"atoms": "Si2–O1", "group": "OH", "length_ang": 1.643, "bond_order": 0.8, "charge": -0.88, "hydrogen_bonds_accepted": 2, "angle_from_the_leaving_atom": 111}, {"atoms": "Si2–F3", "group": "F", "length_ang": 1.643, "bond_order": 0.59, "charge": -0.59, "hydrogen_bonds_accepted": 0, "angle_from_the_leaving_atom": 106}, {"atoms": "Si2–Si4", "group": "SiH₃", "length_ang": 2.352, "bond_order": 0.94, "charge": 0.35, "angle_from_the_leaving_atom": 118}]}, {"point": "saddle 1", "what": "Between the two ends of its descents, Si2–F6 forms and H18 moves from O10 to F7.", "unstable_mode_per_cm": "66i", "that_mode_mostly_changes": ["Si2–F6"], "free_energy_at_25_C_kJ_per_mol": {"ωB97M-V": 32.1, "PBE0-D3(BJ)": 34.4, "r²SCAN-D4": 23.5, "LC-ωPBE-D3(BJ)": 38.7, "CCSD(T)": 46.9, "ωB97M-V in C-PCM": 29.8}, "energy_without_thermal_terms_by_ωB97M-V_kJ_per_mol": -44.8, "centre": "Si2", "centre's_charge": 1.14, "centre's_neighbours": [{"atoms": "Si2–Si5", "group": "SiH₃, which leaves", "length_ang": 2.345, "bond_order": 0.93, "charge": 0.32}, {"atoms": "Si2–O1", "group": "OH", "length_ang": 1.658, "bond_order": 0.77, "charge": -0.92, "hydrogen_bonds_accepted": 0, "angle_from_the_leaving_atom": 115}, {"atoms": "Si2–F3", "group": "F", "length_ang": 1.685, "bond_order": 0.52, "charge": -0.64, "hydrogen_bonds_accepted": 0, "angle_from_the_leaving_atom": 101}, {"atoms": "Si2–Si4", "group": "SiH₃", "length_ang": 2.34, "bond_order": 0.93, "charge": 0.35, "angle_from_the_leaving_atom": 121}, {"atoms": "Si2–F6", "group": "F", "length_ang": 2.277, "bond_order": 0.17, "charge": -0.65, "hydrogen_bonds_accepted": 2, "angle_from_the_leaving_atom": 78}], "other_changing_bonds": [{"atoms": "F7–H18", "length_ang": 1.092, "bond_order": 0.46}, {"atoms": "O10–H18", "length_ang": 1.266, "bond_order": 0.37}]}, {"point": "intermediate 1", "what": "an adduct", "molecules": "Si₃H₇OF₂⁻ + HF + 3 H₂O", "free_energy_at_25_C_kJ_per_mol": {"ωB97M-V": 15.0, "PBE0-D3(BJ)": 19.2, "r²SCAN-D4": 9.7, "LC-ωPBE-D3(BJ)": 23.0, "CCSD(T)": 25.0, "ωB97M-V in C-PCM": 13.0}, "energy_without_thermal_terms_by_ωB97M-V_kJ_per_mol": -61.9, "centre": "Si2", "centre's_charge": 1.17, "centre's_neighbours": [{"atoms": "Si2–Si5", "group": "SiH₃, which leaves", "length_ang": 2.356, "bond_order": 0.91, "charge": 0.3}, {"atoms": "Si2–O1", "group": "OH", "length_ang": 1.701, "bond_order": 0.67, "charge": -0.86, "hydrogen_bonds_accepted": 1, "angle_from_the_leaving_atom": 118}, {"atoms": "Si2–F3", "group": "F", "length_ang": 1.754, "bond_order": 0.45, "charge": -0.66, "hydrogen_bonds_accepted": 0, "angle_from_the_leaving_atom": 94}, {"atoms": "Si2–Si4", "group": "SiH₃", "length_ang": 2.356, "bond_order": 0.91, "charge": 0.3, "angle_from_the_leaving_atom": 123}, {"atoms": "Si2–F6", "group": "F", "length_ang": 1.821, "bond_order": 0.38, "charge": -0.62, "hydrogen_bonds_accepted": 2, "angle_from_the_leaving_atom": 87}]}, {"point": "saddle 2", "what": "Between the two ends of its descents, Si2–Si5 breaks.", "unstable_mode_per_cm": "136i", "that_mode_mostly_changes": ["Si2–Si5"], "free_energy_at_25_C_kJ_per_mol": {"ωB97M-V": 61.3, "PBE0-D3(BJ)": 61.8, "r²SCAN-D4": 54.4, "LC-ωPBE-D3(BJ)": 84.7, "CCSD(T)": 74.4, "ωB97M-V in C-PCM": 55.3}, "energy_without_thermal_terms_by_ωB97M-V_kJ_per_mol": -13.4, "centre": "Si2", "centre's_charge": 1.54, "centre's_neighbours": [{"atoms": "Si2–Si5", "group": "SiH₃, which leaves", "length_ang": 3.222, "bond_order": 0.2, "charge": -0.23}, {"atoms": "Si2–O1", "group": "OH", "length_ang": 1.635, "bond_order": 0.78, "charge": -0.9, "hydrogen_bonds_accepted": 1, "angle_from_the_leaving_atom": 91}, {"atoms": "Si2–F3", "group": "F", "length_ang": 1.646, "bond_order": 0.57, "charge": -0.61, "hydrogen_bonds_accepted": 0, "angle_from_the_leaving_atom": 167}, {"atoms": "Si2–Si4", "group": "SiH₃", "length_ang": 2.321, "bond_order": 0.93, "charge": 0.33, "angle_from_the_leaving_atom": 76}, {"atoms": "Si2–F6", "group": "F", "length_ang": 1.627, "bond_order": 0.6, "charge": -0.58, "hydrogen_bonds_accepted": 0, "angle_from_the_leaving_atom": 72}]}, {"point": "intermediate 2", "what": "an intermediate with the bond broken and a new group on the centre", "molecules": "Si₂H₄OF₂ + SiH₃⁻ + HF + 3 H₂O", "free_energy_at_25_C_kJ_per_mol": {"ωB97M-V": 51.8, "PBE0-D3(BJ)": 52.0, "r²SCAN-D4": 42.2, "LC-ωPBE-D3(BJ)": 74.7, "CCSD(T)": 62.7, "ωB97M-V in C-PCM": 44.2}, "energy_without_thermal_terms_by_ωB97M-V_kJ_per_mol": -15.1, "centre": "Si2", "centre's_charge": 1.65, "centre's_neighbours": [{"atoms": "Si2–Si5", "group": "SiH₃, which leaves", "length_ang": 4.931, "bond_order": 0, "charge": -0.27}, {"atoms": "Si2–O1", "group": "OH", "length_ang": 1.615, "bond_order": 0.8, "charge": -0.92, "hydrogen_bonds_accepted": 1, "angle_from_the_leaving_atom": 61}, {"atoms": "Si2–F3", "group": "F", "length_ang": 1.618, "bond_order": 0.62, "charge": -0.59, "hydrogen_bonds_accepted": 0, "angle_from_the_leaving_atom": 135}, {"atoms": "Si2–Si4", "group": "SiH₃", "length_ang": 2.335, "bond_order": 0.92, "charge": 0.3, "angle_from_the_leaving_atom": 56}, {"atoms": "Si2–F6", "group": "F", "length_ang": 1.615, "bond_order": 0.63, "charge": -0.58, "hydrogen_bonds_accepted": 0, "angle_from_the_leaving_atom": 121}]}, {"point": "saddle 3", "what": "Between the two ends of its descents, H18 moves from F7 to O9 and H21 moves from O9 to Si5.", "unstable_mode_per_cm": "491i", "that_mode_mostly_changes": ["Si5–H21", "O9–H21", "F7–H18"], "free_energy_at_25_C_kJ_per_mol": {"ωB97M-V": 55.9, "PBE0-D3(BJ)": 51.9, "r²SCAN-D4": 38.5, "LC-ωPBE-D3(BJ)": 73.5, "CCSD(T)": 69.6, "ωB97M-V in C-PCM": 48.9}, "energy_without_thermal_terms_by_ωB97M-V_kJ_per_mol": -4.7, "centre": "Si2", "centre's_charge": 1.65, "centre's_neighbours": [{"atoms": "Si2–Si5", "group": "SiH₃, which leaves", "length_ang": 4.878, "bond_order": 0, "charge": -0.15}, {"atoms": "Si2–O1", "group": "OH", "length_ang": 1.615, "bond_order": 0.8, "charge": -0.92, "hydrogen_bonds_accepted": 1, "angle_from_the_leaving_atom": 59}, {"atoms": "Si2–F3", "group": "F", "length_ang": 1.618, "bond_order": 0.62, "charge": -0.59, "hydrogen_bonds_accepted": 0, "angle_from_the_leaving_atom": 147}, {"atoms": "Si2–Si4", "group": "SiH₃", "length_ang": 2.335, "bond_order": 0.92, "charge": 0.31, "angle_from_the_leaving_atom": 60}, {"atoms": "Si2–F6", "group": "F", "length_ang": 1.614, "bond_order": 0.63, "charge": -0.58, "hydrogen_bonds_accepted": 0, "angle_from_the_leaving_atom": 110}], "other_changing_bonds": [{"atoms": "Si5–H21", "length_ang": 2.007, "bond_order": 0.39}, {"atoms": "F7–H18", "length_ang": 1.254, "bond_order": 0.31}, {"atoms": "O9–H18", "length_ang": 1.117, "bond_order": 0.52}, {"atoms": "O9–H21", "length_ang": 1.118, "bond_order": 0.52}]}, {"point": "the products' complex", "molecules": "Si₂H₄OF₃⁻ + SiH₄ + 3 H₂O", "free_energy_at_25_C_kJ_per_mol": {"ωB97M-V": -124.2, "PBE0-D3(BJ)": -95.7, "r²SCAN-D4": -117.2, "LC-ωPBE-D3(BJ)": -102.5, "CCSD(T)": -114.0, "ωB97M-V in C-PCM": -127.8}, "energy_without_thermal_terms_by_ωB97M-V_kJ_per_mol": -196.5, "centre": "Si2", "centre's_charge": 1.66, "centre's_neighbours": [{"atoms": "Si2–Si5", "group": "SiH₄, which leaves", "length_ang": 4.505, "bond_order": 0, "charge": 0.56}, {"atoms": "Si2–O1", "group": "OH", "length_ang": 1.67, "bond_order": 0.7, "charge": -0.89, "hydrogen_bonds_accepted": 1}, {"atoms": "Si2–F3", "group": "F", "length_ang": 1.732, "bond_order": 0.47, "charge": -0.66, "hydrogen_bonds_accepted": 0}, {"atoms": "Si2–Si4", "group": "SiH₃", "length_ang": 2.352, "bond_order": 0.87, "charge": 0.24}, {"atoms": "Si2–F6", "group": "F", "length_ang": 1.732, "bond_order": 0.47, "charge": -0.67, "hydrogen_bonds_accepted": 0}, {"atoms": "Si2–F7", "group": "F", "length_ang": 1.656, "bond_order": 0.58, "charge": -0.61, "hydrogen_bonds_accepted": 0}], "imaginary_modes_counted_as_real_per_cm": ["12i"]}], "barrier": {"at_25_C_kJ_per_mol": {"ωB97M-V": 61.3, "PBE0-D3(BJ)": 61.8, "r²SCAN-D4": 54.4, "LC-ωPBE-D3(BJ)": 84.7, "CCSD(T)": 74.4, "ωB97M-V in C-PCM": 55.3}, "range_over_the_methods_kJ_per_mol": 30.3, "that_range_as_percent_of_ωB97M-V's_barrier": 49, "by_ωB97M-V_it_runs": "from the separate reactants to saddle 2", "its_parts_by_ωB97M-V_kJ_per_mol": {"energy_in_a_vacuum": -94.5, "the_continuum": 81.2, "zero_point_energy": 10.4, "thermal_enthalpy": -6.9, "minus_T_times_entropy": 71.1}, "the_same_rise_by_the_structures'_B3LYP-D4_kJ_per_mol": 82.7}, "rates": [{"celsius": 25, "barrier_by_ωB97M-V_kJ_per_mol": 61.3, "log10_of_the_rate_per_second_with_1_mol_per_L_of_etchant": {"ωB97M-V": 2.1, "PBE0-D3(BJ)": 2.0, "r²SCAN-D4": 3.3, "LC-ωPBE-D3(BJ)": -2.0, "CCSD(T)": -0.2, "ωB97M-V in C-PCM": 3.1}, "log10_of_the_dilute_rate_constant_from_the_separate_reactants_by_ωB97M-V_L_per_mol_s": 2.1}, {"celsius": 80, "barrier_by_ωB97M-V_kJ_per_mol": 73.8, "log10_of_the_rate_per_second_with_1_mol_per_L_of_etchant": {"ωB97M-V": 2.0, "PBE0-D3(BJ)": 1.9, "r²SCAN-D4": 3.0, "LC-ωPBE-D3(BJ)": -1.5, "CCSD(T)": 0.0, "ωB97M-V in C-PCM": 2.9}}], "another_path": {"mechanism": "associative: the centre takes a new group, and the bond breaks afterwards", "points": ["the reactants' complex", "saddle 1", "intermediate 1", {"point": "saddle 4", "what": "Between the two ends of its descents, Si2–Si5 breaks and H22 moves from O1 to Si5.", "unstable_mode_per_cm": "91i", "that_mode_mostly_changes": ["Si2–Si5", "Si5–H22"], "free_energy_at_25_C_kJ_per_mol": {"ωB97M-V": 63.6, "PBE0-D3(BJ)": 68.0, "r²SCAN-D4": 63.3, "LC-ωPBE-D3(BJ)": 86.7, "CCSD(T)": 71.4, "ωB97M-V in C-PCM": 55.9}, "energy_without_thermal_terms_by_ωB97M-V_kJ_per_mol": -3.0, "centre": "Si2", "centre's_charge": 1.58, "centre's_neighbours": [{"atoms": "Si2–Si5", "group": "SiH₃, which leaves", "length_ang": 3.444, "bond_order": 0.13, "charge": -0.27}, {"atoms": "Si2–O1", "group": "OH", "length_ang": 1.642, "bond_order": 0.74, "charge": -0.89, "hydrogen_bonds_accepted": 1, "angle_from_the_leaving_atom": 72}, {"atoms": "Si2–F3", "group": "F", "length_ang": 1.617, "bond_order": 0.62, "charge": -0.58, "hydrogen_bonds_accepted": 0, "angle_from_the_leaving_atom": 84}, {"atoms": "Si2–Si4", "group": "SiH₃", "length_ang": 2.327, "bond_order": 0.93, "charge": 0.32, "angle_from_the_leaving_atom": 74}, {"atoms": "Si2–F6", "group": "F", "length_ang": 1.635, "bond_order": 0.59, "charge": -0.58, "hydrogen_bonds_accepted": 1, "angle_from_the_leaving_atom": 173}], "other_changing_bonds": [{"atoms": "Si5–H22", "length_ang": 2.475, "bond_order": 0.1}]}, "the products' complex"], "barrier_at_25_C_kJ_per_mol": {"ωB97M-V": 63.6, "PBE0-D3(BJ)": 68.0, "r²SCAN-D4": 63.3, "LC-ωPBE-D3(BJ)": 86.7, "CCSD(T)": 71.4, "ωB97M-V in C-PCM": 55.9}}, "net_reaction": {"about": "That bond's reaction with the neutral reagent, between separate molecules in the continuum with no explicit water, each at 1 mol/L but for water, which is pure. Against eight measured equilibria, ωB97M-V's net reactions are 28 kJ/mol (109%) too favourable for the four in which HF replaces a borate's OH, and 6 (47%) off on average for the rest. Against the NBS tables (Wagman et al., J. Phys. Chem. Ref. Data 11, Suppl. 2, 1982), ωB97M-V in SMD hydrates a lone HF 14 kJ/mol (43%) too weakly, and a water 4 kJ/mol (16%) too strongly, which by itself makes the side with HF too high.", "smiles": "F + O[Si](F)([SiH3])[SiH3] >> O[Si](F)(F)[SiH3] + [SiH4]", "free_energy_at_25_C_kJ_per_mol": {"ωB97M-V": -162.2, "PBE0-D3(BJ)": -139.0, "r²SCAN-D4": -157.2, "LC-ωPBE-D3(BJ)": -146.5, "CCSD(T)": -158.1, "ωB97M-V in C-PCM": -164.0}, "energy_without_thermal_terms_by_ωB97M-V_kJ_per_mol": -154.2}, "other_saddles_or_held_points": {"about": "These are the structures' own B3LYP-D4 energies, with no thermal terms, above the reactants' complex. None is on the paths above.", "list": [{"between": ["intermediate 1", "an adduct"], "is_a_saddle": true, "energy_kJ_per_mol": 19.3, "changing_bonds_ang": ["O–H 1.15", "F–H 1.37", "O–H 1.05", "O–H 1.26"]}, {"between": ["the products' complex", "an intermediate with the bond broken and a new group on the centre"], "is_a_saddle": true, "energy_kJ_per_mol": 45.6, "changing_bonds_ang": ["Si–H 2.08", "O–H 1.08", "O–H 1.21", "O–H 1.21"]}, {"between": ["an adduct", "an adduct"], "is_a_saddle": true, "energy_kJ_per_mol": 48.4, "changing_bonds_ang": ["Si–F 2.46"]}, {"between": ["the products' complex", "an intermediate with the bond broken and a new group on the centre"], "is_a_saddle": true, "energy_kJ_per_mol": 51.2, "changing_bonds_ang": ["O–H 1.16", "Si–H 2.17", "O–H 1.05", "O–H 1.26"]}, {"between": ["intermediate 1", "an adduct"], "is_a_saddle": true, "energy_kJ_per_mol": 53.5, "changing_bonds_ang": ["Si–F 2.15", "F–H 1.28", "O–H 1.10"]}, {"between": ["intermediate 1", "an adduct"], "is_a_saddle": true, "energy_kJ_per_mol": 57.6, "changing_bonds_ang": ["Si–F 2.50"]}, {"between": ["an intermediate with the bond broken and a new group on the centre", "an adduct"], "is_a_saddle": true, "energy_kJ_per_mol": 69.7, "changing_bonds_ang": ["O–H 1.46", "Si–Si 3.21", "O–H 1.05"]}, {"between": ["an intermediate with the bond broken and a new group on the centre", "an adduct"], "is_a_saddle": true, "energy_kJ_per_mol": 69.7, "changing_bonds_ang": ["Si–Si 3.14"]}, {"between": ["the products' complex", "an adduct"], "is_a_saddle": true, "energy_kJ_per_mol": 75.1, "changing_bonds_ang": ["Si–Si 3.30", "Si–H 2.57"]}, {"between": ["an intermediate with the bond broken and a new group on the centre", "an adduct"], "is_a_saddle": true, "energy_kJ_per_mol": 84.3, "changing_bonds_ang": ["Si–Si 3.30"]}]}, "starts_in_the_search": 8246, "series": ["Si(SiH₃)–SiH₃, with OH or F on the centre, in which what changes is the number of F groups on the centre", "Si(SiH₃)(OH)F–SiH₃ with each etchant"], "structures_ang": {"the separate cluster": ["O -1.925 -0.718 -0.104", "Si -0.412 -0.318 0.420", "F -0.240 -0.912 1.942", "Si 1.274 -1.347 -0.865", "Si -0.377 2.029 0.583", "H -2.116 -1.623 -0.398", "H 1.054 -2.817 -0.905", "H 1.236 -0.808 -2.249", "H 2.605 -1.066 -0.268", "H -0.542 2.619 -0.770", "H -1.482 2.493 1.462", "H 0.923 2.468 1.152"], "the reactants' complex": ["O 0.173 0.355 0.117", "Si -0.440 0.985 1.505", "F 0.266 2.449 1.749", "Si 0.262 -0.409 3.265", "Si -2.752 1.399 1.301", "F 0.524 -0.716 -3.867", "F 2.032 -1.888 -2.608", "O 0.447 -2.463 -0.428", "O -0.844 0.869 -2.222", "O 2.864 0.045 -0.825", "H -0.225 0.596 -0.783", "H -0.392 -1.736 3.128", "H 1.738 -0.583 3.217", "H -0.119 0.186 4.572", "H -3.462 0.116 1.066", "H -3.273 2.020 2.546", "H -3.006 2.314 0.156", "H 1.261 -1.291 -3.271", "H 0.303 -1.539 -0.147", "H 1.026 -2.368 -1.213", "H -0.699 1.787 -2.501", "H -0.344 0.315 -2.872", "H 2.660 -0.652 -1.484", "H 1.999 0.209 -0.399"], "saddle 1": ["O 1.733 0.092 2.005", "Si 0.518 1.153 1.620", "F 0.332 1.873 3.132", "Si 1.182 3.004 0.351", "Si -1.594 0.179 1.329", "F 0.630 0.422 -0.534", "F 1.630 -2.548 1.325", "O -1.170 -2.558 -2.062", "O -1.152 0.163 -2.460", "O 1.234 -2.004 -0.931", "H -1.841 -2.787 -1.401", "H 1.413 4.226 1.179", "H 0.130 3.358 -0.640", "H 2.446 2.736 -0.385", "H -2.377 0.919 0.303", "H -2.400 0.193 2.585", "H -1.484 -1.238 0.890", "H 1.428 -2.366 0.267", "H -1.960 0.642 -2.223", "H -1.298 -1.591 -2.232", "H 1.676 -0.849 1.727", "H -0.509 0.361 -1.731", "H 1.048 -1.018 -0.820", "H 0.382 -2.363 -1.295"], "intermediate 1": ["O 1.043 -0.173 1.195", "Si 1.084 -0.971 -0.307", "F 2.532 -1.846 0.158", "Si 2.280 0.019 -2.079", "Si -0.204 -2.926 -0.572", "F -0.414 -0.032 -0.742", "F -0.822 3.263 2.009", "O -1.060 0.927 2.431", "O -2.811 0.019 0.547", "O -0.333 2.756 -0.723", "H 1.763 -0.441 1.787", "H 3.461 0.770 -1.559", "H 2.819 -1.034 -2.988", "H 1.497 0.963 -2.926", "H -0.730 -3.024 -1.964", "H 0.534 -4.191 -0.297", "H -1.393 -2.906 0.329", "H -0.933 2.239 2.217", "H -0.262 0.502 2.010", "H -1.813 0.620 1.862", "H -2.027 -0.040 -0.041", "H -3.356 0.724 0.166", "H -0.365 1.780 -0.722", "H -0.491 3.005 0.208"], "saddle 2": ["O 0.768 1.394 -0.390", "Si -0.775 1.618 -0.880", "F -0.575 2.930 -1.854", "Si -2.403 2.245 0.651", "Si -1.659 -1.150 0.512", "F -1.177 0.566 -2.054", "F 2.657 -1.933 1.507", "O 1.733 -2.331 -0.667", "O 1.141 0.305 1.999", "O 2.436 -0.127 -2.002", "H 2.263 -2.122 0.563", "H -2.760 3.692 0.511", "H -1.867 2.044 2.018", "H -3.643 1.459 0.450", "H -1.825 -1.974 1.786", "H -3.030 -1.418 -0.087", "H -0.905 -2.216 -0.290", "H 1.712 -0.489 1.913", "H 1.983 -1.544 -1.232", "H 0.758 -2.284 -0.574", "H 0.232 -0.052 2.043", "H 0.945 0.959 0.496", "H 1.874 0.511 -1.504", "H 2.117 -0.085 -2.917"], "intermediate 2": ["O 0.770 1.586 -0.581", "Si -0.288 2.303 -1.568", "F 0.436 2.664 -2.969", "Si -2.282 1.156 -1.971", "Si -1.560 -1.868 0.735", "F -0.576 3.748 -0.909", "F 1.830 -0.006 3.128", "O 3.175 -1.317 1.164", "O -0.091 0.783 1.973", "O 1.514 -0.842 -0.939", "H 2.728 -0.888 1.928", "H -3.098 1.175 -0.735", "H -1.953 -0.238 -2.353", "H -3.013 1.826 -3.075", "H -1.563 -3.211 1.461", "H -2.950 -1.971 0.120", "H -0.793 -2.353 -0.503", "H 0.964 0.349 2.616", "H 2.123 -1.063 -0.186", "H 3.229 -2.256 1.398", "H -0.618 -0.033 1.642", "H 0.227 1.204 1.143", "H 1.081 0.622 -0.749", "H 0.710 -1.372 -0.773"], "saddle 3": ["O 0.709 1.630 -0.352", "Si -0.419 2.519 -1.090", "F 0.251 3.341 -2.312", "Si -2.312 1.370 -1.829", "Si -1.485 -1.850 0.797", "F -0.810 3.677 -0.035", "F 2.199 -0.543 2.814", "O 3.165 -1.519 0.599", "O 0.167 0.452 2.108", "O 1.362 -0.688 -1.226", "H 2.822 -1.186 1.475", "H -1.867 0.234 -2.672", "H -3.171 2.286 -2.619", "H -3.049 0.869 -0.645", "H -1.318 -3.279 1.284", "H -2.989 -1.829 0.606", "H -1.079 -2.067 -0.658", "H 1.123 -0.011 2.451", "H 2.024 -1.045 -0.571", "H 3.208 -2.483 0.691", "H -0.465 -0.370 1.690", "H 0.387 0.998 1.316", "H 0.989 0.716 -0.732", "H 0.558 -1.222 -1.090"], "the products' complex": ["O -0.155 -1.292 0.987", "Si 0.229 -0.372 2.326", "F 1.853 -0.968 2.256", "Si 1.119 1.804 2.266", "Si 0.117 1.764 -1.640", "F -1.391 0.228 2.456", "F 0.035 -1.139 3.781", "O 1.287 -2.086 -1.138", "O -2.489 -1.100 -0.444", "O -1.017 -1.885 -2.630", "H -0.135 -1.946 -2.183", "H 2.020 2.039 3.432", "H 0.114 2.904 2.272", "H 1.960 1.999 1.049", "H -0.700 1.579 -0.418", "H 0.564 3.177 -1.723", "H -0.700 1.437 -2.834", "H -1.056 -1.168 0.602", "H 1.302 0.875 -1.594", "H 1.899 -1.373 -1.373", "H -2.031 -1.330 -1.291", "H 0.845 -1.776 -0.304", "H -2.758 -0.175 -0.549", "H -0.912 -1.198 -3.306"], "saddle 4": ["O 0.120 1.966 -0.413", "Si -1.007 0.918 -0.986", "F -2.195 1.705 -1.751", "Si -1.799 -0.802 0.368", "Si -2.317 2.446 1.810", "F -0.208 0.270 -2.256", "F 3.883 -3.048 0.876", "O 1.975 -1.680 0.283", "O 0.931 -2.370 -2.155", "O 2.668 0.939 0.067", "H 3.088 -2.471 0.617", "H -3.204 -0.523 0.747", "H -0.942 -0.893 1.571", "H -1.752 -2.098 -0.365", "H -2.580 1.641 3.075", "H -2.206 3.821 2.461", "H -3.758 2.564 1.332", "H 0.217 -3.019 -2.054", "H 1.597 -1.951 -0.591", "H 2.238 -0.727 0.182", "H 0.478 -1.545 -2.400", "H -0.273 2.352 0.417", "H 1.817 1.390 -0.129", "H 3.228 1.113 -0.705"]}, "run_times": ["search by a learned potential (OrbMol-v2) plus a model of solvation (24 atoms): 777 s on 32 vCPUs (AMD EPYC).", "convergence of saddles, with the descents to their ends, by B3LYP-D4 in C-PCM water, in PySCF, 14 runs (24 atoms): 284 to 976 s each on 8 vCPUs (AMD EPYC, Intel Xeon).", "relaxation of the lowest candidates by B3LYP-D4 in C-PCM water, in PySCF, 5 runs (24 atoms): 45 to 601 s each on 8 vCPUs (AMD EPYC).", "vibrations by B3LYP-D4 in C-PCM water, in PySCF, 8 runs (24 atoms): 608 to 818 s each on 16 vCPUs (AMD EPYC, Intel Xeon).", "def2-TZVPD single points in PySCF, in four functionals in SMD water, and in ωB97M-V also in C-PCM and a vacuum, 16 runs (2 to 24 atoms): 11 to 914 s each on 4 vCPUs (AMD EPYC, Intel Xeon).", "search by a learned potential (OrbMol-v2) plus a model of solvation, 2 runs (12 atoms): 73 to 333 s each on 16 vCPUs (AMD EPYC, Intel Xeon).", "relaxation of the lowest candidates by B3LYP-D4 in C-PCM water, in PySCF, 5 runs (2 to 12 atoms): 12 to 141 s each on 4 vCPUs (AMD EPYC).", "vibrations by B3LYP-D4 in C-PCM water, in PySCF, 5 runs (2 to 12 atoms): 7 to 212 s each on 4 vCPUs (AMD EPYC).", "search by a learned potential (OrbMol-v2) plus a model of solvation, 3 runs (2 to 9 atoms): 11 to 184 s each on 4 vCPUs (AMD EPYC)."]}